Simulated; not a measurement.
{"material": "monolayer Bi₂Se₃ on Zr(0001)", "family": "contacts to monolayer semiconductors", "design": {"channel": "Bi2Se3", "contact": "Zr", "face": null}, "system": "monolayer Bi₂Se₃ on Zr(0001)", "channel": "Bi₂Se₃", "contact": "Zr", "contact_structure": "hcp", "contact_face": "(0001)", "method": "One unstrained sheet on a slab of the contact, relaxed in r²SCAN+rVV10 by our DFT code, with 0.1 eV of Gaussian smearing, from a structure that the learned potential PET-MAD had chosen and relaxed. The Fermi level and the electrostatic potential are from r²SCAN+rVV10 single points in our DFT code. The work of separation is from r²SCAN+rVV10 single points on the whole and its two parts, in our DFT code. The free sheet's HSE06 band edges, from our DFT code, with spin–orbit shifts from HSE06 runs with and without the coupling in our DFT code, are placed by the electrostatic potential at the sheet's innermost atoms. The values are the cells' weighted mean. The check against measurements used spin–orbit shifts from r²SCAN+rVV10 in VASP, and wasn't repeated with the shifts that are used here.", "check_against_measurements": {"summary": "Against published spectra of 18 monolayers on clean conductors (such as those of Bruix et al.), hole barriers were 0.20 eV off (root mean square, and 0.64 at worst), and the change from one channel to another 0.13 eV off, while three monolayer transistors' electron barriers (Xing et al. and Liu et al.) were 0.16 to 0.63 eV under the calculated ones. The change from one contact to another is much less sure: in those spectra it was 0.23 eV off, no better than predicting no change (0.20), and in devices, mostly of thicker flakes that were calculated as one sheet, it was 0.34 eV off against 0.42, a gain that rests on one laboratory's series, with only 5 of 14 large calculated changes measured at half their size or more. One more measured contact gave no result, as its relaxation didn't settle. A later comparison, with one spectrum each of MoSSe, WSSe, PtTe₂, phosphorene, arsenene and PbI₂ (such as that of Sakano et al.), was worse: their hole barriers were 0.38 eV off (0.73 for phosphorene), and a change of channel 0.41 eV, against 0.73 for predicting none. Beyond those, only the dichalcogenides of Mo and W, PtSe₂, InSe and GaSe were compared. The other properties, the metallic compounds and most of the other contacts weren't.", "properties": {"electron barrier": {"bar": "missed, with an error of 0.23 eV in a change of contact in spectra, against 0.20 for predicting no change, though it met the bar in devices and, over all the spectra, for a change of channel", "least_change_taken_as_resolved": "0.45 eV"}, "hole barrier": {"bar": "missed, with an error of 0.23 eV in a change of contact in spectra, against 0.20 for predicting no change, though it met the bar in devices and, over all the spectra, for a change of channel", "least_change_taken_as_resolved": "0.45 eV"}}, "failed": {"a barrier's change between two contacts, against spectra": "an error in a change of 0.23 eV, against a bar of 0.40 and 0.20 for predicting no change, though it beat that against devices"}}, "limits": "This is an ideal, clean and static contact to an undoped sheet, unlike a metal that is evaporated straight onto one. The free sheet's edges are moved rigidly, which leaves out the contact's screening of the gap and the mixing of their states. Barriers read from transistors can be far lower. Only pure Fe, Co and Ni have spin, and no charge density wave is looked for, though a contact's free top layer can relax into one. The sheet can shift one thin slab's work function by up to about 0.3 eV.", "caution": "Some of these results are doubtful; see the notes after them.", "definitions": "The electron barrier is the sheet's conduction edge less the Fermi level, and the hole barrier the Fermi level less its valence edge. The spacing is between the two facing planes of atoms. The work of separation parts the two without letting either relax.", "free_sheet": {"structure": "quintuple layer", "lattice_A": [4.129, 4.129], "ionisation_energy_eV": 6.283, "electron_affinity_eV": 5.511}, "values": {"electron_barrier_eV": -0.662, "hole_barrier_eV": 1.433, "work_function_of_slab_underside_eV": 4.398, "vacuum_level_change_on_adding_sheet_eV": 0.58, "rigid_work_of_separation_J_per_m2": 5.343, "spacing_between_outer_planes_A": 1.956}, "cells": [{"contact_thickness": "4 planes", "contact_strains": [-0.0246, -0.0246], "area_A2": 103.38, "weight": 0.5, "values": {"electron_barrier_eV": -0.654, "hole_barrier_eV": 1.426, "work_function_of_slab_underside_eV": 4.388, "vacuum_level_change_on_adding_sheet_eV": 0.597, "rigid_work_of_separation_J_per_m2": 5.34, "spacing_between_outer_planes_A": 1.953}, "largest_force_eV_per_A": 0.02, "structure_from_learned_potential": {"cell_A": [[-2.065, 10.729, 0.0], [-8.259, -7.152, 0.0], [0.0, 0.0, 32.078]], "symbols": ["Bi", "Bi", "Se", "Se", "Se", "Bi", "Bi", "Se", "Se", "Se", "Bi", "Bi", "Se", "Se", "Se", "Bi", "Bi", "Se", "Se", "Se", "Bi", "Bi", "Se", "Se", "Se", "Bi", "Bi", "Se", "Se", "Se", "Bi", "Bi", "Se", "Se", "Se", "Zr", "Zr", "Zr", "Zr", "Zr", "Zr", "Zr", "Zr", "Zr", "Zr", "Zr", "Zr", "Zr", "Zr", "Zr", "Zr", "Zr", "Zr", "Zr", "Zr", "Zr", "Zr", "Zr", "Zr", "Zr", "Zr", "Zr", "Zr", "Zr", "Zr", "Zr", "Zr", "Zr", "Zr", "Zr", "Zr", "Zr", "Zr", "Zr", "Zr", "Zr", "Zr", "Zr", "Zr", "Zr", "Zr", "Zr", "Zr"], "positions_A": [[-13.303, -0.52, 23.457], [-13.431, 0.398, 19.274], [-13.361, 2.018, 21.673], [-12.624, -0.724, 16.728], [-11.176, 0.749, 25.012], [-15.392, 3.164, 23.627], [-13.708, 3.383, 19.19], [-15.516, 5.427, 21.627], [-14.823, 3.026, 16.496], [-13.387, 4.304, 25.076], [-11.241, 3.052, 23.511], [-10.077, 3.451, 19.4], [-11.035, 5.497, 21.203], [-10.293, 1.823, 16.693], [-9.238, 4.383, 25.066], [-13.268, 6.704, 23.402], [-11.186, 7.853, 19.846], [-13.207, 8.898, 21.307], [-13.797, 6.684, 16.665], [-11.297, 7.88, 24.964], [-7.174, 3.076, 23.384], [-7.136, 4.238, 19.139], [-7.08, 5.466, 21.68], [-6.898, 2.515, 16.659], [-4.92, 4.258, 24.942], [-9.092, 6.59, 23.482], [-7.902, 6.903, 17.907], [-9.133, 9.03, 21.265], [-10.604, 5.331, 16.813], [-7.013, 7.705, 25.054], [-11.255, 10.23, 23.411], [-8.429, 11.146, 19.646], [-11.284, 12.676, 21.577], [-10.094, 9.519, 16.653], [-9.31, 11.384, 25.078], [0.142, 0.058, 14.766], [-1.226, 5.278, 14.624], [-1.945, 2.348, 14.728], [-2.857, -0.594, 14.524], [-4.201, -3.386, 15.074], [-3.16, 7.708, 14.702], [-4.26, 4.74, 14.704], [-5.073, 1.718, 14.871], [-6.242, -1.182, 14.632], [-7.189, -3.983, 14.976], [-7.23, 4.283, 14.703], [-8.304, 1.094, 14.896], [-3.441, 9.537, 12.138], [-2.409, 4.172, 12.138], [-3.441, 1.192, 12.138], [-4.474, -1.788, 12.138], [-7.571, 5.96, 12.138], [-4.474, 6.556, 12.138], [-5.506, 3.576, 12.138], [-6.538, 0.596, 12.138], [-7.571, -2.384, 12.138], [-0.344, 1.788, 12.138], [-8.603, 2.98, 12.138], [-1.376, 7.152, 12.138], [0.0, 0.0, 9.467], [-1.032, 5.364, 9.467], [-2.065, 2.384, 9.467], [-3.097, -0.596, 9.467], [-4.13, -3.576, 9.467], [-3.097, 7.748, 9.467], [-4.13, 4.768, 9.467], [-5.162, 1.788, 9.467], [-6.194, -1.192, 9.467], [-7.227, -4.172, 9.467], [-7.227, 4.172, 9.467], [-8.259, 1.192, 9.467], [-3.441, 9.537, 7.0], [-2.409, 4.172, 7.0], [-3.441, 1.192, 7.0], [-4.474, -1.788, 7.0], [-7.571, 5.96, 7.0], [-4.474, 6.556, 7.0], [-5.506, 3.576, 7.0], [-6.538, 0.596, 7.0], [-7.571, -2.384, 7.0], [-0.344, 1.788, 7.0], [-8.603, 2.98, 7.0], [-1.376, 7.152, 7.0]]}, "structure_after_dft": {"cell_A": [[-2.065, 10.729, 0.0], [-8.259, -7.152, 0.0], [0.0, 0.0, 32.078]], "symbols": ["Bi", "Bi", "Se", "Se", "Se", "Bi", "Bi", "Se", "Se", "Se", "Bi", "Bi", "Se", "Se", "Se", "Bi", "Bi", "Se", "Se", "Se", "Bi", "Bi", "Se", "Se", "Se", "Bi", "Bi", "Se", "Se", "Se", "Bi", "Bi", "Se", "Se", "Se", "Zr", "Zr", "Zr", "Zr", "Zr", "Zr", "Zr", "Zr", "Zr", "Zr", "Zr", "Zr", "Zr", "Zr", "Zr", "Zr", "Zr", "Zr", "Zr", "Zr", "Zr", "Zr", "Zr", "Zr", "Zr", "Zr", "Zr", "Zr", "Zr", "Zr", "Zr", "Zr", "Zr", "Zr", "Zr", "Zr", "Zr", "Zr", "Zr", "Zr", "Zr", "Zr", "Zr", "Zr", "Zr", "Zr", "Zr", "Zr"], "positions_A": [[-13.278, -0.48, 23.346], [-13.535, 0.362, 19.254], [-13.318, 2.09, 21.682], [-12.698, -0.614, 16.742], [-11.158, 0.782, 24.904], [-15.342, 3.25, 23.506], [-13.66, 3.376, 19.175], [-15.465, 5.525, 21.506], [-14.865, 3.245, 16.558], [-13.306, 4.396, 24.96], [-11.18, 3.108, 23.424], [-10.07, 3.528, 19.306], [-11.019, 5.554, 21.169], [-10.282, 1.841, 16.767], [-9.163, 4.418, 25.006], [-13.226, 6.776, 23.316], [-11.146, 7.886, 19.775], [-13.17, 8.976, 21.208], [-13.797, 6.777, 16.723], [-11.291, 7.957, 24.901], [-7.16, 3.132, 23.242], [-7.107, 4.291, 19.016], [-7.112, 5.575, 21.579], [-6.893, 2.501, 16.714], [-4.931, 4.298, 24.83], [-9.082, 6.636, 23.43], [-7.954, 6.961, 17.78], [-9.082, 9.046, 21.233], [-10.665, 5.37, 16.833], [-6.985, 7.812, 24.93], [-11.232, 10.275, 23.305], [-8.406, 11.162, 19.607], [-11.257, 12.681, 21.452], [-10.126, 9.671, 16.771], [-9.292, 11.477, 24.951], [0.096, 0.071, 14.792], [-1.164, 5.249, 14.72], [-1.982, 2.338, 14.747], [-2.909, -0.632, 14.596], [-4.17, -3.502, 14.863], [-3.13, 7.705, 14.741], [-4.212, 4.802, 14.738], [-5.094, 1.798, 14.838], [-6.245, -1.218, 14.739], [-7.222, -4.112, 14.853], [-7.25, 4.313, 14.809], [-8.305, 1.145, 14.889], [-3.441, 9.537, 12.196], [-2.409, 4.172, 12.196], [-3.441, 1.192, 12.196], [-4.474, -1.788, 12.196], [-7.571, 5.96, 12.196], [-4.474, 6.556, 12.196], [-5.506, 3.576, 12.196], [-6.538, 0.596, 12.196], [-7.571, -2.384, 12.196], [-0.344, 1.788, 12.196], [-8.603, 2.98, 12.196], [-1.376, 7.152, 12.196], [0.0, 0.0, 9.522], [-1.032, 5.364, 9.522], [-2.065, 2.384, 9.522], [-3.097, -0.596, 9.522], [-4.13, -3.576, 9.522], [-3.097, 7.748, 9.522], [-4.13, 4.768, 9.522], [-5.162, 1.788, 9.522], [-6.194, -1.192, 9.522], [-7.227, -4.172, 9.522], [-7.227, 4.172, 9.522], [-8.259, 1.192, 9.522], [-3.441, 9.537, 7.047], [-2.409, 4.172, 7.047], [-3.441, 1.192, 7.047], [-4.474, -1.788, 7.047], [-7.571, 5.96, 7.047], [-4.474, 6.556, 7.047], [-5.506, 3.576, 7.047], [-6.538, 0.596, 7.047], [-7.571, -2.384, 7.047], [-0.344, 1.788, 7.047], [-8.603, 2.98, 7.047], [-1.376, 7.152, 7.047]]}}, {"contact_thickness": "5 planes", "contact_strains": [-0.0246, -0.0246], "area_A2": 103.38, "weight": 0.5, "values": {"electron_barrier_eV": -0.669, "hole_barrier_eV": 1.441, "work_function_of_slab_underside_eV": 4.408, "vacuum_level_change_on_adding_sheet_eV": 0.563, "rigid_work_of_separation_J_per_m2": 5.346, "spacing_between_outer_planes_A": 1.959}, "largest_force_eV_per_A": 0.032, "structure_from_learned_potential": {"cell_A": [[-2.065, 10.729, 0.0], [-8.259, -7.152, 0.0], [0.0, 0.0, 34.73]], "symbols": ["Bi", "Bi", "Se", "Se", "Se", "Bi", "Bi", "Se", "Se", "Se", "Bi", "Bi", "Se", "Se", "Se", "Bi", "Bi", "Se", "Se", "Se", "Bi", "Bi", "Se", "Se", "Se", "Bi", "Bi", "Se", "Se", "Se", "Bi", "Bi", "Se", "Se", "Se", "Zr", "Zr", "Zr", "Zr", "Zr", "Zr", "Zr", "Zr", "Zr", "Zr", "Zr", "Zr", "Zr", "Zr", "Zr", "Zr", "Zr", "Zr", "Zr", "Zr", "Zr", "Zr", "Zr", "Zr", "Zr", "Zr", "Zr", "Zr", "Zr", "Zr", "Zr", "Zr", "Zr", "Zr", "Zr", "Zr", "Zr", "Zr", "Zr", "Zr", "Zr", "Zr", "Zr", "Zr", "Zr", "Zr", "Zr", "Zr", "Zr", "Zr", "Zr", "Zr", "Zr", "Zr", "Zr", "Zr", "Zr", "Zr", "Zr", "Zr"], "positions_A": [[-8.545, 4.81, 26.271], [-5.16, 5.793, 20.569], [-8.574, 7.134, 24.288], [-8.629, 5.301, 19.139], [-6.341, 6.239, 27.674], [-10.528, 8.453, 26.152], [-7.089, 7.862, 21.916], [-10.57, 10.771, 24.228], [-9.843, 9.827, 19.326], [-8.553, 9.66, 27.634], [-6.404, 8.475, 26.054], [-3.254, 7.836, 21.771], [-6.346, 11.003, 23.955], [-6.473, 9.093, 19.369], [-4.422, 9.763, 27.558], [-8.48, 12.018, 26.052], [-6.464, 13.292, 22.462], [-8.5, 14.455, 23.901], [-8.363, 13.308, 19.286], [-6.42, 13.158, 27.607], [-2.252, 8.392, 26.032], [-0.373, 10.448, 22.289], [-2.186, 10.713, 24.276], [-1.829, 8.838, 19.278], [-0.126, 9.555, 27.73], [-4.427, 12.041, 26.026], [-1.304, 13.332, 21.793], [-4.483, 14.574, 23.824], [-4.04, 11.523, 19.3], [-2.269, 13.132, 27.718], [-6.406, 15.702, 26.13], [-3.173, 16.42, 22.058], [-6.411, 18.007, 24.31], [-4.495, 14.978, 19.452], [-4.414, 16.671, 27.711], [0.026, 0.098, 17.504], [-1.143, 5.445, 17.403], [-2.082, 2.499, 17.363], [-2.999, -0.705, 17.343], [-4.247, -3.745, 17.721], [-3.184, 7.676, 17.314], [-4.306, 4.699, 17.605], [-4.979, 1.656, 17.263], [-6.116, -1.24, 17.333], [-7.333, -3.977, 17.164], [-7.203, 4.116, 17.269], [-8.138, 1.187, 17.525], [-3.441, 9.537, 14.778], [-2.409, 4.172, 14.778], [-3.441, 1.192, 14.778], [-4.474, -1.788, 14.778], [-7.571, 5.96, 14.778], [-4.474, 6.556, 14.778], [-5.506, 3.576, 14.778], [-6.538, 0.596, 14.778], [-7.571, -2.384, 14.778], [-0.344, 1.788, 14.778], [-8.603, 2.98, 14.778], [-1.376, 7.152, 14.778], [0.0, 0.0, 12.125], [-1.032, 5.364, 12.125], [-2.065, 2.384, 12.125], [-3.097, -0.596, 12.125], [-4.13, -3.576, 12.125], [-3.097, 7.748, 12.125], [-4.13, 4.768, 12.125], [-5.162, 1.788, 12.125], [-6.194, -1.192, 12.125], [-7.227, -4.172, 12.125], [-7.227, 4.172, 12.125], [-8.259, 1.192, 12.125], [-3.441, 9.537, 9.47], [-2.409, 4.172, 9.47], [-3.441, 1.192, 9.47], [-4.474, -1.788, 9.47], [-7.571, 5.96, 9.47], [-4.474, 6.556, 9.47], [-5.506, 3.576, 9.47], [-6.538, 0.596, 9.47], [-7.571, -2.384, 9.47], [-0.344, 1.788, 9.47], [-8.603, 2.98, 9.47], [-1.376, 7.152, 9.47], [0.0, 0.0, 7.0], [-1.032, 5.364, 7.0], [-2.065, 2.384, 7.0], [-3.097, -0.596, 7.0], [-4.13, -3.576, 7.0], [-3.097, 7.748, 7.0], [-4.13, 4.768, 7.0], [-5.162, 1.788, 7.0], [-6.194, -1.192, 7.0], [-7.227, -4.172, 7.0], [-7.227, 4.172, 7.0], [-8.259, 1.192, 7.0]]}, "structure_after_dft": {"cell_A": [[-2.065, 10.729, 0.0], [-8.259, -7.152, 0.0], [0.0, 0.0, 34.73]], "symbols": ["Bi", "Bi", "Se", "Se", "Se", "Bi", "Bi", "Se", "Se", "Se", "Bi", "Bi", "Se", "Se", "Se", "Bi", "Bi", "Se", "Se", "Se", "Bi", "Bi", "Se", "Se", "Se", "Bi", "Bi", "Se", "Se", "Se", "Bi", "Bi", "Se", "Se", "Se", "Zr", "Zr", "Zr", "Zr", "Zr", "Zr", "Zr", "Zr", "Zr", "Zr", "Zr", "Zr", "Zr", "Zr", "Zr", "Zr", "Zr", "Zr", "Zr", "Zr", "Zr", "Zr", "Zr", "Zr", "Zr", "Zr", "Zr", "Zr", "Zr", "Zr", "Zr", "Zr", "Zr", "Zr", "Zr", "Zr", "Zr", "Zr", "Zr", "Zr", "Zr", "Zr", "Zr", "Zr", "Zr", "Zr", "Zr", "Zr", "Zr", "Zr", "Zr", "Zr", "Zr", "Zr", "Zr", "Zr", "Zr", "Zr", "Zr", "Zr"], "positions_A": [[-8.638, 4.833, 26.122], [-5.17, 5.721, 20.393], [-8.651, 7.174, 24.299], [-8.806, 5.15, 19.209], [-6.442, 6.206, 27.547], [-10.596, 8.501, 26.056], [-6.979, 7.778, 21.876], [-10.585, 10.805, 24.076], [-9.872, 9.828, 19.392], [-8.584, 9.682, 27.527], [-6.438, 8.479, 25.96], [-3.301, 7.814, 21.629], [-6.423, 10.995, 23.839], [-6.535, 8.966, 19.356], [-4.427, 9.739, 27.453], [-8.512, 12.023, 25.928], [-6.488, 13.301, 22.394], [-8.52, 14.5, 23.858], [-8.482, 13.21, 19.412], [-6.478, 13.132, 27.526], [-2.302, 8.398, 25.87], [-0.373, 10.449, 22.241], [-2.291, 10.732, 24.13], [-1.816, 8.865, 19.343], [-0.208, 9.534, 27.569], [-4.493, 12.044, 25.938], [-1.297, 13.366, 21.792], [-4.523, 14.563, 23.797], [-4.141, 11.484, 19.352], [-2.384, 13.17, 27.584], [-6.438, 15.709, 26.056], [-3.218, 16.374, 21.951], [-6.502, 17.938, 24.197], [-4.489, 14.906, 19.448], [-4.479, 16.75, 27.635], [-0.043, 0.053, 17.47], [-1.132, 5.403, 17.412], [-2.071, 2.47, 17.369], [-3.087, -0.675, 17.362], [-4.172, -3.644, 17.462], [-3.187, 7.675, 17.412], [-4.178, 4.741, 17.45], [-5.007, 1.726, 17.361], [-6.144, -1.203, 17.362], [-7.289, -4.006, 17.249], [-7.186, 4.137, 17.378], [-8.192, 1.172, 17.513], [-3.441, 9.537, 14.825], [-2.409, 4.172, 14.825], [-3.441, 1.192, 14.825], [-4.474, -1.788, 14.825], [-7.571, 5.96, 14.825], [-4.474, 6.556, 14.825], [-5.506, 3.576, 14.825], [-6.538, 0.596, 14.825], [-7.571, -2.384, 14.825], [-0.344, 1.788, 14.825], [-8.603, 2.98, 14.825], [-1.376, 7.152, 14.825], [0.0, 0.0, 12.18], [-1.032, 5.364, 12.18], [-2.065, 2.384, 12.18], [-3.097, -0.596, 12.18], [-4.13, -3.576, 12.18], [-3.097, 7.748, 12.18], [-4.13, 4.768, 12.18], [-5.162, 1.788, 12.18], [-6.194, -1.192, 12.18], [-7.227, -4.172, 12.18], [-7.227, 4.172, 12.18], [-8.259, 1.192, 12.18], [-3.441, 9.537, 9.514], [-2.409, 4.172, 9.514], [-3.441, 1.192, 9.514], [-4.474, -1.788, 9.514], [-7.571, 5.96, 9.514], [-4.474, 6.556, 9.514], [-5.506, 3.576, 9.514], [-6.538, 0.596, 9.514], [-7.571, -2.384, 9.514], [-0.344, 1.788, 9.514], [-8.603, 2.98, 9.514], [-1.376, 7.152, 9.514], [0.0, 0.0, 7.051], [-1.032, 5.364, 7.051], [-2.065, 2.384, 7.051], [-3.097, -0.596, 7.051], [-4.13, -3.576, 7.051], [-3.097, 7.748, 7.051], [-4.13, 4.768, 7.051], [-5.162, 1.788, 7.051], [-6.194, -1.192, 7.051], [-7.227, -4.172, 7.051], [-7.227, 4.172, 7.051], [-8.259, 1.192, 7.051]]}}], "notes_on_the_results": {"notes": ["in the slab's own method the sheet's conduction edge lies at −0.15 eV from the Fermi level, so with 0.1 eV of smearing electrons enter that band and hold the Fermi level there; the electron barrier uses HSE06's edge with its spin–orbit shift, which lies at −0.51 eV from that one", "a negative electron barrier means that there is none, and its size is overstated, by up to 0.51 eV, since in the slab's own method, which has no spin–orbit coupling, that band begins to fill so much later", "a bond in the sheet has changed by over 10%, so the barriers only say where the free sheet's edges would lie"]}, "run_times": ["starting structure from the learned potential PET-MAD, 2 runs (83 to 95 atoms): 93 to 105 s each on 16 vCPUs (AMD EPYC).", "r²SCAN+rVV10 relaxation in our DFT code, 2 runs (83 to 95 atoms): 922 to 2,362 s each on 16 vCPUs (AMD EPYC).", "r²SCAN+rVV10 single point in our DFT code, 2 runs (83 to 95 atoms): 212 to 217 s each on 60 vCPUs (AMD EPYC).", "r²SCAN+rVV10 single points on the whole and its two parts in our DFT code, 2 runs (83 to 95 atoms): 441 to 750 s each on 16 vCPUs (Intel Xeon).", "HSE06 run on the free sheet of Bi₂Se₃ for its spin–orbit shifts, without the coupling, started from r²SCAN, in our DFT code (5 atoms): 58 s on 16 vCPUs (Intel Xeon).", "HSE06 run on the free sheet of Bi₂Se₃ for its spin–orbit shifts, with the coupling, started from r²SCAN, in our DFT code (5 atoms): 725 s on 16 vCPUs (Intel Xeon)."]}